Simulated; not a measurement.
{"series": "Ions by the loss of F from MF4(NMe3), in the gas", "what_changes": "the central atom, M", "about": "These values are gathered from the members' own records, and the series may have further members that aren't given here. A pair of members is compared in the methods that have both. The methods disagree on it if two put it in opposite orders, each by more than any stated margin, and it's otherwise too close to tell if one is within that margin. Signs are counted likewise. A percentage is null where the mean size is within the margin. Agreement between methods doesn't show that they're right.", "quantities": [{"quantity": "the threshold at 0 K of dissociative attachment, with the electron on what is lost, in eV", "methods_and_checks": ["A threshold is the least energy that an electron has to bring for the parts at rest, with no barrier or resonance calculated, and a negative one means that the step gives out energy. Single points in PySCF, in a triple-zeta basis with diffuse functions (quadruple zeta for CCSD(T)), on ωB97X-D3(BJ) structures, with a shared spin–orbit shift and, unless the value is vertical, zero-point energy. A member may never have been made. Each ion has the lowest form that any start reached. Other isomers weren't searched for, and may lie lower. Thresholds of attachment aren't checked against measurements."], "members": [{"member": "e⁻ + TiF4(NMe3) → TiF3(NMe3) + F⁻", "ωB97M-V": 1.91, "PBE0-D3(BJ)": 2.05, "r²SCAN-D4": 2.57, "B2GP-PLYP-D3(BJ)": 2.02}, {"member": "e⁻ + ZrF4(NMe3) → ZrF3(NMe3) + F⁻", "ωB97M-V": 3.47, "PBE0-D3(BJ)": 3.39, "r²SCAN-D4": 3.46, "B2GP-PLYP-D3(BJ)": 3.44}, {"member": "e⁻ + HfF4(NMe3) → HfF3(NMe3) + F⁻", "ωB97M-V": 3.75, "PBE0-D3(BJ)": 3.64, "r²SCAN-D4": 3.72, "B2GP-PLYP-D3(BJ)": 3.71}, {"member": "e⁻ + SiF4(NMe3) → SiF3(NMe3) + F⁻", "ωB97M-V": 3.48, "PBE0-D3(BJ)": 3.26, "r²SCAN-D4": 3.31, "B2GP-PLYP-D3(BJ)": 3.37}, {"member": "e⁻ + GeF4(NMe3) → GeF3(NMe3) + F⁻", "ωB97M-V": 1.91, "PBE0-D3(BJ)": 1.84, "r²SCAN-D4": 1.89, "B2GP-PLYP-D3(BJ)": 1.94}, {"member": "e⁻ + SnF4(NMe3) → SnF3(NMe3) + F⁻", "ωB97M-V": 1.45, "PBE0-D3(BJ)": 1.42, "r²SCAN-D4": 1.49, "B2GP-PLYP-D3(BJ)": 1.43}], "agreement": {"margin": 0.05, "all methods": {"on_each_member's_sign": {"agree": 6, "disagree": 0}, "on_each_pair's_order": {"agree": 13, "disagree": 0, "too_close_to_tell": 2}}, "PBE0-D3(BJ) against ωB97M-V": {"on_each_member's_sign": {"agree": 6, "disagree": 0}, "on_each_pair's_order": {"agree": 13, "disagree": 0, "too_close_to_tell": 2}, "mean_difference": -0.0617, "mean_absolute_difference_as_percent_of_the_mean_size": 4.1, "mean_absolute_difference_in_changes_between_members_as_percent_of_their_mean_size": 11.5}, "r²SCAN-D4 against ωB97M-V": {"on_each_member's_sign": {"agree": 6, "disagree": 0}, "on_each_pair's_order": {"agree": 13, "disagree": 0, "too_close_to_tell": 2}, "mean_difference": 0.0783, "mean_absolute_difference_as_percent_of_the_mean_size": 5.8, "mean_absolute_difference_in_changes_between_members_as_percent_of_their_mean_size": 24.6}, "B2GP-PLYP-D3(BJ) against ωB97M-V": {"on_each_member's_sign": {"agree": 6, "disagree": 0}, "on_each_pair's_order": {"agree": 13, "disagree": 0, "too_close_to_tell": 2}, "mean_difference": -0.01, "mean_absolute_difference_as_percent_of_the_mean_size": 2.1, "mean_absolute_difference_in_changes_between_members_as_percent_of_their_mean_size": 7.4}}}, {"quantity": "the threshold at 0 K of dissociative ionisation, in eV", "methods_and_checks": ["A threshold is the least energy that an electron has to bring for the parts at rest, with no barrier or resonance calculated, and a negative one means that the step gives out energy. Single points in PySCF, in a triple-zeta basis with diffuse functions (quadruple zeta for CCSD(T)), on ωB97X-D3(BJ) structures, with a shared spin–orbit shift and, unless the value is vertical, zero-point energy. A member may never have been made. Each ion has the lowest form that any start reached. Other isomers weren't searched for, and may lie lower. The check that follows covers only the members that are marked as within it. On 16 measured thresholds of dissociative ionisation (of halomethanes, three hydrides and three carbonyls), ωB97M-V is off by a mean of 0.25 eV (2.1%), which passes the limit of 3% that was set beforehand, as do its trends."], "members": [{"member": "e⁻ + TiF4(NMe3) → TiF3(NMe3)⁺ + F + 2 e⁻", "ωB97M-V": 12.07, "PBE0-D3(BJ)": 11.89, "r²SCAN-D4": 12.07, "B2GP-PLYP-D3(BJ)": 12.0}, {"member": "e⁻ + ZrF4(NMe3) → ZrF3(NMe3)⁺ + F + 2 e⁻", "ωB97M-V": 12.31, "PBE0-D3(BJ)": 12.09, "r²SCAN-D4": 12.25, "B2GP-PLYP-D3(BJ)": 12.26}, {"member": "e⁻ + HfF4(NMe3) → HfF3(NMe3)⁺ + F + 2 e⁻", "ωB97M-V": 12.38, "PBE0-D3(BJ)": 12.17, "r²SCAN-D4": 12.35, "B2GP-PLYP-D3(BJ)": 12.34}, {"member": "e⁻ + SiF4(NMe3) → SiF3(NMe3)⁺ + F + 2 e⁻", "ωB97M-V": 11.61, "PBE0-D3(BJ)": 11.47, "r²SCAN-D4": 11.63, "B2GP-PLYP-D3(BJ)": 11.53}, {"member": "e⁻ + GeF4(NMe3) → GeF3(NMe3)⁺ + F + 2 e⁻", "ωB97M-V": 11.58, "PBE0-D3(BJ)": 11.43, "r²SCAN-D4": 11.62, "B2GP-PLYP-D3(BJ)": 11.51}, {"member": "e⁻ + SnF4(NMe3) → SnF3(NMe3)⁺ + F + 2 e⁻", "ωB97M-V": 12.0, "PBE0-D3(BJ)": 11.83, "r²SCAN-D4": 12.05, "B2GP-PLYP-D3(BJ)": 11.93}], "agreement": {"margin": 0.05, "all methods": {"on_each_member's_sign": {"agree": 6, "disagree": 0}, "on_each_pair's_order": {"agree": 13, "disagree": 0, "too_close_to_tell": 2}}, "PBE0-D3(BJ) against ωB97M-V": {"on_each_member's_sign": {"agree": 6, "disagree": 0}, "on_each_pair's_order": {"agree": 14, "disagree": 0, "too_close_to_tell": 1}, "mean_difference": -0.178, "mean_absolute_difference_as_percent_of_the_mean_size": 1.5, "mean_absolute_difference_in_changes_between_members_as_percent_of_their_mean_size": 9.6}, "r²SCAN-D4 against ωB97M-V": {"on_each_member's_sign": {"agree": 6, "disagree": 0}, "on_each_pair's_order": {"agree": 13, "disagree": 0, "too_close_to_tell": 2}, "mean_difference": 0.00333, "mean_absolute_difference_as_percent_of_the_mean_size": 0.3, "mean_absolute_difference_in_changes_between_members_as_percent_of_their_mean_size": 12.6}, "B2GP-PLYP-D3(BJ) against ωB97M-V": {"on_each_member's_sign": {"agree": 6, "disagree": 0}, "on_each_pair's_order": {"agree": 14, "disagree": 0, "too_close_to_tell": 1}, "mean_difference": -0.0633, "mean_absolute_difference_as_percent_of_the_mean_size": 0.5, "mean_absolute_difference_in_changes_between_members_as_percent_of_their_mean_size": 4.2}}}, {"quantity": "the threshold at 0 K of dissociative attachment, with the electron on what remains, in eV", "methods_and_checks": ["A threshold is the least energy that an electron has to bring for the parts at rest, with no barrier or resonance calculated, and a negative one means that the step gives out energy. Single points in PySCF, in a triple-zeta basis with diffuse functions (quadruple zeta for CCSD(T)), on ωB97X-D3(BJ) structures, with a shared spin–orbit shift and, unless the value is vertical, zero-point energy. A member may never have been made. Each ion has the lowest form that any start reached. Other isomers weren't searched for, and may lie lower. Thresholds of attachment aren't checked against measurements."], "members": [{"member": "e⁻ + TiF4(NMe3) → TiF3(NMe3)⁻ + F", "note": "The methods disagree on the spin of TiF3(NMe3)⁻: the triplet is lower in PBE0-D3(BJ) and B2GP-PLYP-D3(BJ), by up to 0.07 eV. The relaxed TiF3(NMe3)⁻ is taken as the singlet in every method. In ωB97M-V, TiF3(NMe3)⁻ is a mixture of spins (⟨S²⟩ is 0.20, against 0.00 for a pure singlet), and no energy is corrected for that.", "ωB97M-V": 5.28, "PBE0-D3(BJ)": 5.45, "r²SCAN-D4": 5.86, "B2GP-PLYP-D3(BJ)": 5.67}, {"member": "e⁻ + ZrF4(NMe3) → ZrF3(NMe3)⁻ + F", "ωB97M-V": 6.49, "PBE0-D3(BJ)": 6.4, "r²SCAN-D4": 6.55, "B2GP-PLYP-D3(BJ)": 6.48}, {"member": "e⁻ + HfF4(NMe3) → HfF3(NMe3)⁻ + F", "ωB97M-V": 6.61, "PBE0-D3(BJ)": 6.49, "r²SCAN-D4": 6.68, "B2GP-PLYP-D3(BJ)": 6.6}, {"member": "e⁻ + SiF4(NMe3) → SiF3(NMe3)⁻ (as loosely held pieces) + F", "note": "SiF3(NMe3)⁻ has 1 stretched or broken Si–N bond (4.84 Å). Without the long bond, its pieces are SiF3 (Hirshfeld charge -0.91) and C3H9N (Hirshfeld charge -0.09). So this value isn't comparable with an intact ion's.", "ωB97M-V": 4.78, "PBE0-D3(BJ)": 4.71, "r²SCAN-D4": 4.98, "B2GP-PLYP-D3(BJ)": 4.91}, {"member": "e⁻ + GeF4(NMe3) → GeF3(NMe3)⁻ (as loosely held pieces) + F", "note": "GeF3(NMe3)⁻ has 1 stretched or broken Ge–N bond (4.87 Å). Without the long bond, its pieces are GeF3 (Hirshfeld charge -0.89) and C3H9N (Hirshfeld charge -0.11). So this value isn't comparable with an intact ion's.", "ωB97M-V": 2.11, "PBE0-D3(BJ)": 2.1, "r²SCAN-D4": 2.31, "B2GP-PLYP-D3(BJ)": 2.3}, {"member": "e⁻ + SnF4(NMe3) → SnF3(NMe3)⁻ (as loosely held pieces) + F", "note": "SnF3(NMe3)⁻ has 1 stretched or broken Sn–N bond (4.93 Å). Without the long bond, its pieces are SnF3 (Hirshfeld charge -0.89) and C3H9N (Hirshfeld charge -0.11). So this value isn't comparable with an intact ion's.", "ωB97M-V": 1.57, "PBE0-D3(BJ)": 1.5, "r²SCAN-D4": 1.71, "B2GP-PLYP-D3(BJ)": 1.58}], "agreement": {"margin": 0.05, "all methods": {"on_each_member's_sign": {"agree": 6, "disagree": 0}, "on_each_pair's_order": {"agree": 15, "disagree": 0}}, "PBE0-D3(BJ) against ωB97M-V": {"on_each_member's_sign": {"agree": 6, "disagree": 0}, "on_each_pair's_order": {"agree": 15, "disagree": 0}, "mean_difference": -0.0317, "mean_absolute_difference_as_percent_of_the_mean_size": 2.0, "mean_absolute_difference_in_changes_between_members_as_percent_of_their_mean_size": 4.4}, "r²SCAN-D4 against ωB97M-V": {"on_each_member's_sign": {"agree": 6, "disagree": 0}, "on_each_pair's_order": {"agree": 15, "disagree": 0}, "mean_difference": 0.208, "mean_absolute_difference_as_percent_of_the_mean_size": 4.7, "mean_absolute_difference_in_changes_between_members_as_percent_of_their_mean_size": 7.9}, "B2GP-PLYP-D3(BJ) against ωB97M-V": {"on_each_member's_sign": {"agree": 6, "disagree": 0}, "on_each_pair's_order": {"agree": 15, "disagree": 0}, "mean_difference": 0.117, "mean_absolute_difference_as_percent_of_the_mean_size": 2.8, "mean_absolute_difference_in_changes_between_members_as_percent_of_their_mean_size": 7.0}}}]}